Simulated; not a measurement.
{"formula": "IrZn2", "space_group": "Pnma", "property": "Bader charges", "method": {"name": "r²SCAN, with Bader's analysis of the density", "program": "our DFT code", "known_error": "In our tests on over 100 crystals, our DFT code's and VASP's mean charges of an element differed by 0.01 e in the median, and by about 0.3 e at most, in perchlorates, where our DFT code's match a calculation with all the electrons."}, "notes": ["A Bader charge is not an oxidation state: in a salt it's usually smaller, and in an alloy it also counts how the atoms share the space.", "Our own script averages the atoms' charges, and gives any maximum of the density on a bond between two like atoms of a non-metal or metalloid to those atoms.", "Electrons between the atoms, as in an electride, count as an atom's unless the density has a maximum there.", "The values leave out spin–orbit coupling."], "caution": "The crystal's structure or ground state is in some doubt; see the notes after the results.", "structure": {"cell": {"a": 5.151, "b": 4, "c": 7.955}, "sites": [["Ir", "4c", 0.1409, 0.25, 0.1205], ["Zn", "4c", 0.1404, 0.25, 0.7826], ["Zn", "4c", 0.1419, 0.25, 0.4486]], "relaxed_in": "r²SCAN", "starting_structure": "a calculated one from the Alexandria database"}, "values": {"mean_charges_e": {"Ir": -0.88, "Zn": 0.44}, "mean_basin_volumes_Å3": {"Ir": 19.1, "Zn": 11.0}}, "ground_state": {"method": "r²SCAN", "program": "our DFT code", "energy_above_hull_meV_per_atom": 36, "magnetic_order": "none"}, "notes_on_the_results": {"notes": ["The remaining notes are on the crystal's structure and ground state.", "Another structure of this formula, one from OQMD in space group Cmcm, lies 30 meV per atom below the crystal."]}, "run_times": {"this_property": ["Our DFT code, r²SCAN single point with Bader charges (12 atoms, 504 k-points): 1.7 min on 4 vCPUs (Intel Xeon)."]}}